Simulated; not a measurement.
{"title": "Br₂ breaking its Br–Br bond, on bare GaN(10-10)", "sort": "an etchant's dissociation", "process": "chemical etching, by neutral molecules or atoms in a vacuum, with no ions, light or solvent", "equation": "the surface + Br₂(g) → Br (on 1 Ga) + Br (on 1 N)", "notation": "A star marks an atom that is bound to the rest of the solid, a dot a dangling bond, and (g) one molecule or atom in the gas.", "surface": "bare GaN(10-10).", "molecules": ["Br₂, bromine"], "series": [{"series": "A molecule breaks one of its bonds on a bare surface (the surface: bare GaN(10-10))", "what_changes": "the etchant", "here": "Br₂"}, {"series": "A molecule breaks one of its bonds on a bare surface (the etchant: Br₂)", "what_changes": "the surface and its site", "here": "bare GaN(10-10)"}], "method": {"slab": "The slab was cut from the bulk crystal, with 4 bilayers and a bare, relaxed back. The lowest 2 are held. For this record DFT relaxed all but the 48 held atoms of the slab's 96 (Ga₄₈N₄₈), in a periodic cell of 10.85 by 10.35 Å at 118° (0.99 nm²) that is 25 Å high. The cell's sides and the held atoms' places were set beforehand, with our DFT code, another plane-wave PAW code.", "dft": "Plane-wave PAW DFT in VASP 6.6.1, with a cutoff of 500 eV, the Γ point alone, Gaussian smearing of 0.01 eV and a dipole correction. Each gas is one molecule in a box, at the same cutoff. The PAW datasets are VASP's Br_GW, Ga_d and N_GW_new, whose projectors are applied in real space on slabs. Structures were converged on r²SCAN+rVV10's own forces, to 0.03 eV/Å unless a doubt says otherwise, by our optimiser, in which a learned potential only chooses the next point. Each energy is then a single point from a fresh start, with its total moment held at a whole number. Where a closed shell on a slab had orbitals that polarise easily, or a narrow gap, a start with opposed moments was tried too, and a triplet if that won, if the gap was narrow or, in r²SCAN+rVV10, if one atom had filled and empty levels close together. A molecule with a small gap was tried at other total moments. Other methods began from r²SCAN+rVV10's moments, and on a slab kept an open shell's total. The lowest state is given, and that search can miss a lower one. The values in HSE06-D3(BJ), rev-vdW-DF2 and RPBE are such single points on r²SCAN+rVV10's structures, and not those methods' own minima or saddles. RPBE has no dispersion term, so can put a state that dispersion binds, as it does a large adsorbed molecule, far too high. Short launches in RPBE start each run, seed its spins, and print the charges of r²SCAN+rVV10's orbitals, which they then hold still. Their energies and forces, of which VASP can warn, aren't used. HSE06's exact exchange is on VASP's coarser grid (PRECFOCK = Fast), which by an estimate puts about 1% of such cases off by 0.02 to 0.05 eV, or over 10% of a small value.", "search": "Paths were searched with the potential PET-MAD (PET-MAD-S 1.6, learned from r²SCAN without spin), with D3(BJ) added. From 3 choices of reacting atoms it relaxed 97 poses with the bonds half made, tried to climb from 3 of them to saddles, and drove the bonds from 10 other starts, and found 6 paths, repeats included. 6 of the lowest paths were then tried in DFT. The record gives one that runs downhill from the gas if there is one, and otherwise the lowest, preferring those without side reactions. Each saddle has a negative curvature in DFT, and was followed down on both sides. A lower path, or another reaction altogether, may exist. Any barrier between the gas and the path's start wasn't searched for in DFT. Beside those counts, a second search from 24 new starts, with another learned potential, offered DFT two further paths. The path that is given came from it. The lowest product was sought from poses of the whole gas, and then by 210 relaxations in another learned potential, with the fragments set down at random sites or as in like cases' products. DFT relaxed 2 of the forms that those searches gave. The times that are listed leave out those searches' runs on the potentials.", "zero_point_terms": "They are harmonic, from the vibrations of 10 atoms at and around the reacting bonds, with all the others held. DFT's are from central differences of 0.03 Å, which soften the turning of an X–H, so that a free H₂'s or HF's reads up to about 200i cm⁻¹. "}, "known_errors": ["This sort of step hasn't been checked against measurements. Where 17 saddles from the same search were set against experiments, mostly for small molecules on silicon and metals, r²SCAN+rVV10's energy from the gas was off by 0.38 eV on average (70% of their mean size), and too low in 16. These checks, and any counts of repeated searches, are from calculations in our DFT code, another code. The quickest 26 of 28 steps that were searched afresh in both codes had the same sort of outcome, though in one a search found only a part of the path. Their r²SCAN+rVV10 barriers and other energies differed by a mean 0.018 eV (under 2%), and by at most 0.05 eV but for two reaction energies (0.13 and 0.28 eV), whose searches probably found different products. The other 2 weren't compared.", "In a random 44 steps with a whole barrier, a harder search from another seed moved that by a mean 0.04 eV (3%), and lowered no highest saddle by over 0.05 eV, but in two it found only a barrier 0.3 or 0.5 eV (5 or 48%) higher. Of eight with a partial or stray path, it lowered one by 1.05 eV (75% of those barriers' mean). Of 11 with no barrier, it gave a saddle in one. ", "Energies are electronic ones, extrapolated to no smearing, with no zero-point, thermal or entropy terms and no spin–orbit coupling. They hold for this slab and coverage, and the slab's size wasn't varied for this case.", "The usual search tries only some starts, at nearby pairs of sites, so for a dissociation it can miss a much easier route, such as an attack from another side or by a farther atom."], "doubts": ["Some of these results are doubtful; see the notes after them."], "reacting_bonds": {"mechanism_searched": "One Br–Br bond parts. The halves were drawn towards open atoms of the surface, but are free to end anywhere, or to part further.", "site_and_mechanism": "with Br drawn to Ga and Br to N", "bonds_to_break": ["Br97–Br98"], "pairs_that_the_search_drew_together": ["Ga85–Br97", "N93–Br98"]}, "outcome": "One saddle was found on the path. The lowest product found is Br (on 1 Ga and 1 N) + Br (on 1 Ga).", "values": [{"quantity": "barrier", "definition": "The energy of the saddle less that of the path's start.", "eV": {"r²SCAN+rVV10": 0.09, "HSE06-D3(BJ)": 0.11, "rev-vdW-DF2": 0.08, "RPBE": 0.2}, "agreement": "The slab's 3 methods with dispersion span 0.03 eV.", "zero_point_term_to_add_eV": {"r²SCAN+rVV10": 0.0}}, {"quantity": "saddle's energy from the gas", "definition": "The energy of the saddle less that of the reactants apart. It's negative where the saddle lies below the gas's level.", "eV": {"r²SCAN+rVV10": -1.26, "HSE06-D3(BJ)": -1.21, "rev-vdW-DF2": -1.21, "RPBE": -0.47}, "agreement": "The slab's 3 methods with dispersion agree on the sign, and span 0.05 eV, or 4% of r²SCAN+rVV10's value. RPBE, without dispersion, has the same sign as r²SCAN+rVV10.", "zero_point_term_to_add_eV": {"r²SCAN+rVV10": 0.02}}, {"quantity": "reverse barrier", "definition": "The energy of the saddle less that of the path's end.", "eV": {"r²SCAN+rVV10": 0.88, "HSE06-D3(BJ)": 1.01, "rev-vdW-DF2": 0.67, "RPBE": 0.64}, "agreement": "The slab's 3 methods with dispersion span 0.34 eV, or 39% of r²SCAN+rVV10's value.", "zero_point_term_to_add_eV": {"r²SCAN+rVV10": 0.0}}, {"quantity": "adsorption energy", "definition": "The energy of the path's start less that of the reactants apart. It's negative where the gas binds, before it reacts. Only places near the reacting sites were searched.", "eV": {"r²SCAN+rVV10": -1.35, "HSE06-D3(BJ)": -1.33, "rev-vdW-DF2": -1.3, "RPBE": -0.67}, "agreement": "The slab's 3 methods with dispersion agree on the sign, and span 0.05 eV, or 4% of r²SCAN+rVV10's value. RPBE, without dispersion, has the same sign as r²SCAN+rVV10.", "zero_point_term_to_add_eV": {"r²SCAN+rVV10": 0.02}}, {"quantity": "reaction energy", "definition": "The energy of the path's end less that of the reactants apart. It's negative where the step releases energy. The product is the minimum in which this path ends, and may not be the lowest.", "eV": {"r²SCAN+rVV10": -2.14, "HSE06-D3(BJ)": -2.22, "rev-vdW-DF2": -1.88, "RPBE": -1.11}, "agreement": "The slab's 3 methods with dispersion agree on the sign, and span 0.34 eV, or 16% of r²SCAN+rVV10's value. RPBE, without dispersion, has the same sign as r²SCAN+rVV10.", "zero_point_term_to_add_eV": {"r²SCAN+rVV10": 0.02}}, {"quantity": "reaction energy to the lowest product found", "definition": "The energy of the same bond's splitting, to the lowest product of a separate search over sites and conformers, which a learned potential proposed and DFT relaxed. No path to that product was calculated. This case's series take this value. In it Br97 is bonded to Ga87; Br98 is bonded to N93 and Ga88.", "eV": {"r²SCAN+rVV10": -2.93, "HSE06-D3(BJ)": -3.0, "rev-vdW-DF2": -2.63, "RPBE": -1.82}, "agreement": "The slab's 3 methods with dispersion agree on the sign, and span 0.37 eV, or 13% of r²SCAN+rVV10's value. RPBE, without dispersion, has the same sign as r²SCAN+rVV10."}], "rate_constants": {"about": "log₁₀ of rates in s⁻¹ over one saddle at one site, by harmonic transition-state theory. Each takes its method's energies, and r²SCAN+rVV10's quantum vibrations of the atoms that the zero-point terms cover, with those under 50 cm⁻¹ raised to that. The spread is that of the methods with dispersion. It isn't the whole error, since tunnelling, other paths, anharmonic motion and the other atoms' entropy are left out. None is given where a barrier is too low for the theory, or from a molecule that the method binds by under 3kT. They haven't been checked against measurements, and aren't rates of growth or etching.", "tables": [{"of": "From the path's start over the saddle. The molecule can desorb instead, so this doesn't rank gases by how readily they react.", "rates": [{"celsius": 25, "log10_per_second": {"r²SCAN+rVV10": 10.8, "HSE06-D3(BJ)": 10.3, "rev-vdW-DF2": 10.8, "RPBE": 8.8}, "spread_in_decades": 0.5}, {"celsius": 250, "log10_per_second": {"r²SCAN+rVV10": 11.4, "HSE06-D3(BJ)": 11.2, "rev-vdW-DF2": 11.5, "RPBE": 10.3}, "spread_in_decades": 0.3}, {"celsius": 600, "log10_per_second": {"r²SCAN+rVV10": 11.7, "HSE06-D3(BJ)": 11.6, "rev-vdW-DF2": 11.8, "RPBE": 11.1}, "spread_in_decades": 0.2}]}, {"of": "Backwards from the path's end over the saddle.", "rates": [{"celsius": 25, "log10_per_second": {"r²SCAN+rVV10": -2.9, "HSE06-D3(BJ)": -5.1, "rev-vdW-DF2": 0.7, "RPBE": 1.2}, "spread_in_decades": 5.8}, {"celsius": 250, "log10_per_second": {"r²SCAN+rVV10": 3.5, "HSE06-D3(BJ)": 2.2, "rev-vdW-DF2": 5.6, "RPBE": 5.8}, "spread_in_decades": 3.4}, {"celsius": 600, "log10_per_second": {"r²SCAN+rVV10": 6.9, "HSE06-D3(BJ)": 6.2, "rev-vdW-DF2": 8.1, "RPBE": 8.3}, "spread_in_decades": 1.9}]}]}, "notes": ["In the potential, 1 of the 6 paths that were found reached the product with no saddle."], "states": {"about": "All of these are r²SCAN+rVV10's, unless a key names another method. An atom's number is its place in the cell, and a bonded neighbour is any atom within about 1.3 times the sum of the covalent radii, which at a saddle can be a mere contact. Energies count from the surface before the step, with any arriving gas far away. An imaginary wavenumber is from DFT's curvature along a direction that the optimiser's model gave, so its size is roughly a lower limit. A slab's gap and edges are those of the whole thin slab at its k-points, surface states and underside included, so they aren't the material's own. Where a molecule has no bound empty level, its LUMO is a state of its box. The dipole is the whole cell's, and is positive where its positive end is on top. Bader's charges are from VASP's smooth valence density, in basins that critic2 found, and in tests lay up to 0.23 e from those of our DFT code (about 6% of Si's, and 10% of H's). ", "in_order": [{"state": "the surface before the step", "is": "a minimum", "bonded_neighbours_Å": {"Ga85": "N91 1.81, N79 1.90, N81 1.90", "N93": "Ga87 1.81, Ga76 1.89, Ga78 1.89"}, "bader_charges_e": {"Ga85": 1.5, "N93": -1.53}, "gap_eV": {"r²SCAN+rVV10": 1.92, "HSE06-D3(BJ)": 2.82}, "band_edges_from_the_vacuum_eV": {"r²SCAN+rVV10": {"highest_filled": -5.88, "lowest_empty": -3.96}, "HSE06-D3(BJ)": {"highest_filled": -6.32, "lowest_empty": -3.5}}, "dipole_e_Å": -0.02}, {"state": "the arriving gas", "is": "a molecule of Br₂", "lengths_Å": {"Br97–Br98": 2.29}, "bonded_neighbours_Å": {"Br97": "Br98 2.29", "Br98": "Br97 2.29"}, "bader_charges_e": {"Br97": 0.0, "Br98": 0.0}, "homo_lumo_gap_eV": {"r²SCAN+rVV10": 2.64, "HSE06-D3(BJ)": 3.7}}, {"state": "the path's start", "is": "a minimum", "energy_eV": -1.35, "lengths_Å": {"Br97–Br98": 2.47, "Ga85–Br97": 2.65, "N93–Br98": 5.17}, "bonded_neighbours_Å": {"Ga85": "N91 1.84, N81 1.94, N79 1.94, Br97 2.65", "N93": "Ga87 1.81, Ga78 1.88, Ga76 1.89", "Br97": "N92 2.34, Br98 2.47, Ga85 2.65", "Br98": "Br97 2.47"}, "bader_charges_e": {"Ga85": 1.55, "N93": -1.53, "Br97": 0.01, "Br98": -0.26, "sum over the atoms from the gas": -0.24}, "gap_eV": {"r²SCAN+rVV10": 1.87, "HSE06-D3(BJ)": 2.77}, "dipole_e_Å": -0.38, "other_bonds_since_the_reactants": "N92–Br97 formed"}, {"state": "the saddle", "is": "a saddle", "energy_eV": -1.26, "lengths_Å": {"Br97–Br98": 2.53, "Ga85–Br97": 2.67, "N93–Br98": 3.9}, "bonded_neighbours_Å": {"Ga85": "N91 1.84, N81 1.93, N79 1.94, Br97 2.67", "N93": "Ga87 1.82, Ga78 1.87, Ga76 1.88", "Br97": "N92 2.27, Br98 2.53, Ga85 2.67, Ga75 2.99", "Br98": "Br97 2.53"}, "bader_charges_e": {"Ga85": 1.55, "N93": -1.53, "Br97": 0.02, "Br98": -0.31, "sum over the atoms from the gas": -0.29}, "gap_eV": {"r²SCAN+rVV10": 1.84, "HSE06-D3(BJ)": 2.73}, "dipole_e_Å": -0.32, "other_bonds_since_the_reactants": "Ga75–Br97 and N92–Br97 formed"}, {"state": "the path's end", "is": "a minimum", "energy_eV": -2.14, "lengths_Å": {"Br97–Br98": 3.94, "Ga85–Br97": 3.26, "N93–Br98": 3.51}, "bonded_neighbours_Å": {"Ga85": "N91 1.82, N81 1.90, N79 1.92", "N93": "Ga76 1.84, Ga78 1.85, Ga87 1.86", "Br97": "N92 1.92", "Br98": "Ga87 2.33"}, "bader_charges_e": {"Ga85": 1.51, "N93": -1.57, "Br97": 0.1, "Br98": -0.58, "sum over the atoms from the gas": -0.48}, "gap_eV": {"r²SCAN+rVV10": 1.42, "HSE06-D3(BJ)": 2.31}, "dipole_e_Å": -0.3, "other_bonds_since_the_reactants": "Ga87–Br98 and N92–Br97 formed"}]}, "structures": {"about": "Positions in Å of the reacting groups and the atoms that hold them, with the vacuum along +z. The minima and saddles are r²SCAN+rVV10's. The slab is periodic in its plane, so two bonded atoms may be printed a cell apart.", "the path's start": "Ga75 0.36 6.09 14.29; Ga76 -2.15 10.56 14.35; Ga78 0.65 12.10 14.35; N79 -3.39 6.24 14.23; N81 -0.60 7.76 14.22; Ga85 -2.34 7.64 15.05; Ga87 0.40 9.23 14.89; N91 -3.22 9.26 15.16; N92 -0.79 4.78 15.12; N93 -0.45 10.81 15.15; Br97 -1.47 6.04 16.97; Br98 -2.29 7.57 18.73", "the saddle": "Ga75 0.36 6.09 14.26; Ga76 -2.14 10.56 14.35; Ga78 0.65 12.10 14.35; N79 -3.39 6.25 14.25; N81 -0.59 7.77 14.20; Ga85 -2.33 7.66 15.05; Ga87 0.39 9.22 14.97; N91 -3.23 9.26 15.15; N92 -0.79 4.76 15.12; N93 -0.46 10.82 15.15; Br97 -1.09 6.17 16.87; Br98 -0.96 8.36 18.13", "the path's end": "Ga75 0.39 6.15 14.26; Ga76 -2.10 10.57 14.33; Ga78 0.64 12.08 14.34; N79 -3.39 6.25 14.25; N81 -0.58 7.79 14.28; Ga85 -2.35 7.71 14.96; Ga87 0.45 9.20 15.26; N91 -3.24 9.29 15.14; N92 -0.77 4.75 15.10; N93 -0.46 10.83 15.13; Br97 -1.13 5.37 16.88; Br98 0.99 8.64 17.46"}, "notes_on_the_results": {"doubts": ["Another proposed path, which might be lower, came to nothing in DFT. It reacted in another way first."]}, "run_times": ["search for the step's paths with the learned potential PET-MAD and D3(BJ) (98 atoms): 948 s on 16 vCPUs (AMD EPYC).", "starts for a second search with the learned potential PET-MAD and D3(BJ) (98 atoms): 235 s on 8 vCPUs (AMD EPYC).", "searches for saddles and their ends with a learned potential, and not DFT (98 atoms): 46 s on one shared H100.", "single points on a second search's paths with the learned potential PET-MAD and D3(BJ) (98 atoms): 83 s on 4 vCPUs (AMD EPYC).", "r²SCAN+rVV10 relaxation in VASP, with the learned potential PET-MAD choosing the steps (96 atoms): 570 s on 16 vCPUs (AMD EPYC).", "r²SCAN+rVV10 single point in VASP, after a rough start in RPBE, 8 runs (96 to 98 atoms): 285 to 855 s each on 32 vCPUs (AMD EPYC, Intel Xeon).", "r²SCAN+rVV10 relaxation of a molecule in VASP, with the learned potential PET-MAD choosing the steps (2 atoms): 223 s on 8 vCPUs (AMD EPYC).", "r²SCAN+rVV10 single point of a molecule in VASP, after a rough start in RPBE (2 atoms): 199 s on 8 vCPUs (AMD EPYC).", "r²SCAN+rVV10 search for saddles and their ends in VASP, with the learned potential PET-MAD choosing the steps (98 atoms): 14,944 s on 32 vCPUs (AMD EPYC).", "r²SCAN+rVV10 relaxation in VASP, with the learned potential PET-MAD choosing the steps, 4 runs (98 atoms): 378 to 998 s each on 32 vCPUs (AMD EPYC, Intel Xeon).", "rev-vdW-DF2 single point in VASP, after a rough start in RPBE, 5 runs (96 to 98 atoms): 282 to 816 s each on 16 vCPUs (AMD EPYC, Intel Xeon).", "RPBE single point in VASP, after a rough start in RPBE, 5 runs (96 to 98 atoms): 227 to 659 s each on 16 vCPUs (AMD EPYC, Intel Xeon).", "HSE06-D3(BJ) single point in VASP, after a rough start in RPBE, 5 runs (96 to 98 atoms): 632 to 4,001 s each on 32 vCPUs (AMD EPYC).", "rev-vdW-DF2 single point of a molecule in VASP, after a rough start in RPBE (2 atoms): 129 s on 8 vCPUs (Intel Xeon).", "RPBE single point of a molecule in VASP, after a rough start in RPBE (2 atoms): 41 s on 8 vCPUs (AMD EPYC).", "HSE06-D3(BJ) single point of a molecule in VASP, after a rough start in RPBE (2 atoms): 54 s on 8 vCPUs (Intel Xeon).", "r²SCAN+rVV10 force constants by finite differences in VASP, 4 runs (96 to 98 atoms): 4,299 to 9,111 s each on 32 vCPUs (AMD EPYC, Intel Xeon).", "r²SCAN+rVV10 force constants by finite differences in VASP (2 atoms): 281 s on 8 vCPUs (AMD EPYC)."]}